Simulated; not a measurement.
{"fragment": "CHOH", "formula": "CH2O", "covered_by": "tmm*, 3 in the cell, or 2.2 a nm²", "abbreviations": {"tmm": "trimethylenemethane, C4H6"}, "face": "Ru(10-15)", "about": "Part of a network of reactions for the thermal atomic layer deposition of Ru on itself. The slab was cut from the crystal at rev-vdW-DF2's lattice (a = 2.711, c = 4.276 Å), and is 7.2 Å thick, with its lowest 50% of atoms held. It has narrow (0001) terraces, between steps of both close-packed sorts. In rev-vdW-DF2's tests of this slab with Cl, CO and an adatom, a finer k-mesh than the energies' moved an energy of adsorption by up to 0.01 eV (0.6%), a wider cell (where the site was the same) by 0.01 eV (0.6%), and more held layers by 0.13 eV (7.0%), where the percentages are of those energies' mean size.", "method": "Plane-wave PAW DFT in our DFT code. rev-vdW-DF2 made the structures and vibrations, from starts that learned potentials proposed, and r²SCAN+rVV10, optB88-vdW and RPBE are single points on those structures. optB88-vdW is close kin to rev-vdW-DF2, so their agreement shows little. RPBE has no dispersion, so it binds large fragments too weakly, to the slab and to each other. A star marks what is adsorbed. Energies are electronic, with no zero-point energy unless they say so. PET-MAD ran with D3 dispersion. The slab is Ru80, with its lowest 40 atoms held, in a cell of 1.35 nm² by 22.5 Å, with a dipole correction. Its k-mesh is 2×2 shifted for structures and 3×3 for energies, which are extrapolated from a Gaussian smearing of 0.2 eV. Each energy had a search for lower electronic states. rev-vdW-DF2's also tested for a magnet, and the other methods have spin only where it found one. In a bond or a structure the slab's atoms are marked (s) and the layer's (l), and z is from the slab's highest atom under the layer alone. Atoms count as bonded within 1.22 times the sum of their covalent radii plus 0.1 Å, and hollows of different stacking aren't told apart. Wavenumbers are with the slab held still, so by the reduced mass the stretch of a bond to one of its atoms is too low, by up to about half where that atom is much the lighter. The layer is held still too, so the stretch of a heavy atom's bond to one of its light atoms can be several times too low. The layer's copies are spectators, and whatever the equation names is added to them. Every structure has that same count, which stay whole on the slab but are arranged anew, and its energy is taken against the layer alone, as its own search arranged it, which needn't be the lowest way. What is added can squeeze the spectators into the rest of a small cell, which can cost more than on a wide face at this coverage. Only a metal atom that is added, bare or in a complex, may bond to spectators, and not if one of its ligands is their like. Any other bond to one counts as another species, and so as another step. Whether such a layer would form, or last at a process's temperature, isn't tested here.", "the_layer_alone_in_rev-vdW-DF2": {"copies_by_their_bonds": {"C to 1 Ru (×4)": 2, "C to 1 Ru (×3)": 1}}, "known_errors": ["Against 9 binding energies of H, O and small molecules on Ru, Rh and Ir, derived from measurements, the mean absolute error was 0.33 eV (29% of the mean size) in rev-vdW-DF2, 0.49 (43%) in r²SCAN+rVV10, 0.33 (29%) in optB88-vdW and 0.29 (25%) in RPBE. In rev-vdW-DF2, all of them were too strong. RPBE's error is mostly that of NH₃ and two alkanes, which it binds too weakly or not at all. In rev-vdW-DF2, 7 differences between them of over 0.2 eV (0.61 on average) were 25% off, and 100% had the right sign. So rev-vdW-DF2 missed our pass mark (0.2 eV and 25%, with differences under 50% off and 85% right in sign). Trends between faces are barely tested. No measured case had a halogen, a precursor or a large ligand, or was on Mo or a compound.", "That check is of clean faces. Among spectators only two values were checked, water's binding among O on Ru and CO's barrier to burning among O on Rh (with 0.44 of a layer, against the measured 0.5), and the mean absolute error was 0.18 eV (20% of the mean size) in rev-vdW-DF2, 0.33 (37%) in r²SCAN+rVV10, 0.18 (21%) in optB88-vdW and 0.27 (30%) in RPBE. These are too few for a pass.", "A lower arrangement may exist. A fragment that is no step's reactant has seldom had such a start.", "Of 161 random states and tops on covered faces, a search twice as long from another seed found one lower by over 0.1 eV for 29 (18%), by 1.12 eV at most, and only a higher one for 25. It found one for 1 of the 2 that had none.", "In 14 random cases with no spin in the narrower cells, VASP's r²SCAN+rVV10 gave the saddles' heights over their two ends within 0.008 eV of this program's on average (1.0% of their mean size), and 0.04 eV at worst."], "search": "The learned potential PET-MAD relaxed 64 starts, and then 32 changes to the lowest. Some were set aside, as it bonded to a spectator (1 start). Another learned potential relaxed the lowest again. DFT relaxed 4 of the proposed structures.", "reaction": "CH4(g) + H2O(g) → CHOH* + 2 H2(g)", "its_energy_eV": {"covered": {"rev-vdW-DF2": 0.88, "r²SCAN+rVV10": 0.95, "optB88-vdW": 0.87, "RPBE": 1.61, "range": "0.74 eV, 69% of their mean size (0.08 eV without RPBE)", "signs": "agree"}, "clean": {"rev-vdW-DF2": 0.85, "r²SCAN+rVV10": 0.91, "optB88-vdW": 0.85, "RPBE": 1.5}}, "rise_from_the_clean_face_eV": {"rev-vdW-DF2": 0.03, "r²SCAN+rVV10": 0.04, "optB88-vdW": 0.01, "RPBE": 0.11, "range": "0.10 eV, of values near zero (0.03 eV without RPBE)", "signs": "too near zero to tell"}, "in_rev-vdW-DF2": {"bonded": "C to 2 Ru", "bonded_on_the_clean_face": "C to 2 Ru", "bonds_to_the_slab_Å": {"C1–Ru(s)": [2.04, 2.05]}, "own_bonds_Å": {"C1–H2": 1.11, "C1–O3": 1.39, "O3–H4": 0.99}, "bader_charge_e": -0.32, "bader_charges_e": {"C1": 0.15, "H2": 0.05, "O3": -1.05, "H4": 0.53}, "work_function_eV": {"the_layer_alone": 4.23, "with_it": 4.33}, "wavenumbers_cm-1": "88 111 233 396 463 472 709 997 1107 1315 2921 3287", "to_the_nearest_spectators_Å": ["H4–H(l) 2.41", "H4–H(l) 2.88", "C1–H(l) 3.72"], "structure_Å": "C1 0.00 0.00 1.46; H2 0.73 0.08 2.28; O3 -1.27 -0.15 2.00; H4 -1.90 -0.19 1.23; Ru(s) 0.13 1.45 0.02; Ru(s) 0.44 -1.38 0.02; H(l) -4.02 0.49 2.16; H(l) -3.29 -2.66 1.78; H(l) 1.77 -3.15 2.35"}, "run_times": ["a search for a fragment's layers with the learned potential PET-MAD (160 atoms): 4,257 s on 16 vCPUs (AMD EPYC).", "anneals by molecular dynamics, and relaxations with a learned potential, and not DFT (110 atoms): 30 s on one shared H100.", "relaxations with a learned potential, and not DFT, 2 runs (110 to 114 atoms): 2 s each on one shared H100.", "rev-vdW-DF2 relaxation of a slab in our DFT code, 9 runs (110 to 114 atoms): 142 to 426 s each on 16 vCPUs (AMD EPYC, Intel Xeon).", "rev-vdW-DF2 single point on a slab in our DFT code, with a search for lower electronic states, 6 runs (110 to 114 atoms): 73 to 1,112 s each on 16 vCPUs (AMD EPYC, Intel Xeon).", "a search for a fragment's poses with the learned potential PET-MAD (84 atoms): 149 s on 16 vCPUs (AMD EPYC).", "a search for a fragment's poses among spectators with the learned potential PET-MAD (114 atoms): 423 s on 16 vCPUs (Intel Xeon).", "r²SCAN+rVV10 single point on a slab in our DFT code, with a search for lower electronic states, 3 runs (110 to 114 atoms): 195 to 672 s each on 16 vCPUs (AMD EPYC, Intel Xeon).", "optB88-vdW single point on a slab in our DFT code, with a search for lower electronic states, 3 runs (110 to 114 atoms): 73 to 158 s each on 16 vCPUs (AMD EPYC, Intel Xeon).", "RPBE single point on a slab in our DFT code, with a search for lower electronic states, 3 runs (110 to 114 atoms): 58 to 114 s each on 16 vCPUs (AMD EPYC, Intel Xeon).", "rev-vdW-DF2 force constants of an adsorbate by finite differences in our DFT code (114 atoms): 653 s on 16 vCPUs (Intel Xeon)."]}